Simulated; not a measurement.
{"formula": "Pd2CuGa8", "space_group": "C2/m", "property": "orbital make-up of the electronic states", "method": {"name": "r²SCAN, with Löwdin's projections of the states", "program": "our DFT code", "known_error": "In our tests on 61 crystals, our DFT code and VASP agreed within 0.05 eV on a centre and 1 point on a share nine times in ten, but another choice of orbitals often changes a share by 10 to 60% of itself, and typically moves a centre by 0.1 eV, or by 0.3 for an early metal's d and 0.7 for a metal's p."}, "notes": ["Our DFT code projects the states on free atoms' orbitals, made orthogonal by Löwdin's method, and our own script averages over energy, so counts and shares are approximate.", "A shell's centre is the mean energy of the middle 80% of its filled states, over all its element's atoms, and its marks are the means around their 10% and 90% points. Its count includes its share of the bonds, so a formally empty shell has one too.", "Energies are from the Fermi level, and states are counted down to −12 eV, or −17 for Ga 4s and Ga 4p. A shell may have gaps between its marks, so its centre is a mean and needn't be a level. Weight in a distant band can pull a mark far out, and the centre too.", "Densities of states are of both spins, and are converged to about 5%, except beside narrow peaks and in dips. Those at the Fermi level are averaged over about 0.1 eV, so beside a steep edge they take in its tail.", "The rest of the states lies in shells that aren't named, such as most elements' outer s, or in no orbital, as between the atoms. Most metals' empty p shells aren't projected on, so their neighbours' counts and shares take in part of that weight."], "values": {"filled_shells": {"Pd 4d": {"electrons_per_atom": 9.2, "centre_eV": -4.16, "lower_mark_eV": -5.9, "upper_mark_eV": -2.5}, "Cu 3d": {"electrons_per_atom": 9.7, "centre_eV": -3.79, "lower_mark_eV": -5.1, "upper_mark_eV": -2.7}, "Ga 4s": {"electrons_per_atom": 1.1, "centre_eV": -6.59, "lower_mark_eV": -10.2, "upper_mark_eV": -1.7}, "Ga 4p": {"electrons_per_atom": 2.0, "centre_eV": -4.13, "lower_mark_eV": -8.9, "upper_mark_eV": -0.8}}, "states_at_the_fermi_level_per_eV_per_atom": 0.23, "mean_states_per_eV_per_atom_in_ranges_from_the_fermi_level": {"−1.5 to 0 eV": 0.3, "−0.3 to 0 eV": 0.24, "0 to 0.3 eV": 0.26, "0 to 1.5 eV": 0.33}, "shares_at_the_fermi_level_percent": {"Ga 4p": 60, "Ga 4s": 21, "Pd 4d": 11, "Cu 3d": 4, "the rest": 5}, "states_at_the_fermi_level_per_eV_per_atom_of_its_element": {"Pd 4d": 0.14, "Cu 3d": 0.097, "Ga 4s": 0.066, "Ga 4p": 0.19}}, "structure": {"cell": {"a": 12.238, "b": 4.275, "c": 9.164, "beta": 128.8}, "sites": [["Pd", "4i", 0.0724, 0, 0.7872], ["Cu", "2a", 0, 0, 0], ["Ga", "4i", 0.1412, 0, 0.5848], ["Ga", "4i", 0.1999, 0, 0.3625], ["Ga", "4i", 0.2759, 0, 0.1484], ["Ga", "4i", 0.4966, 0, 0.8514]], "relaxed_in": "r²SCAN", "starting_structure": "a calculated one from the Alexandria database"}, "ground_state": {"method": "r²SCAN", "program": "our DFT code", "energy_above_hull_meV_per_atom": 59, "magnetic_order": "none"}, "notes_on_the_results": {"notes": ["Within 1.5 eV of the Fermi level the density of states, per eV and atom and averaged over about 0.1 eV, is highest (0.38) at +0.90 eV. Within 1.5 eV of the Fermi level it is lowest (0.23) at −0.10 eV."]}, "run_times": {"this_property": ["Our DFT code, r²SCAN single point with density of states (11 atoms, 9×9×9 k-mesh, 17×17×17 k-mesh for the density of states): 2.0 min on 16 vCPUs (AMD EPYC)."]}}